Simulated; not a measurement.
{"film": "amorphous Ga–Zn oxide (Ga:Zn = 5:1)", "defect": "one added H", "method": "Plane-wave PAW DFT in VASP 6.6.1, with the potentials In_d, Ga_d_GW, Zn, O and H, at 450 eV, in a periodic amorphous cell of about 72 metal atoms, made self-consistent at the one k-point (¼, ¼, ¼). Each run begins with a rough one in PBEsol, which in a charged cell gives a BRMIX warning, as it starts from neutral atoms. Every run is a single point at a structure that r²SCAN relaxed in our DFT code, in a cell that a learned potential had quenched. A defect's structure is a minimum from a search about one site. It needn't be the lowest there, nor its charge the stable one. The cell has one defect for about 100 O, and a uniform background cancels any charge. Its O are matched to the perfect film's by the least movement, which also names any vacant site, and a distance from the defect is from the nearest of that site and its H. r²SCAN and LAK are meta-GGAs, and HSE06 is a screened hybrid. A shift is a core electron's binding energy, as XPS sees it, less its element's mean in the perfect cell. An initial-state shift has no hole, and is that of the depth of r²SCAN's 1s level, for the metals too. A shift with the hole comes from the cost in total energy of taking an electron from one atom's O 1s, In 3d, Ga 2p or Zn 2p shell and out of the cell, while the valence electrons relax, without spin, and the atoms and the other core electrons are held. That cost less the 1s level's depth is set against its mean over eight O, or two atoms of that metal, drawn at random from the perfect cell, and the difference is added to the initial-state shift. A defect's cell is aligned with the perfect one on the levels of the half of the atoms that lie furthest from the defect. The atoms described are any hydroxyl's O, the nearest metal to any H on metal and, where electrons are trapped, the nearby metal or pair of metals whose spheres gain most s electrons in r²SCAN. Beside an H, those must also match the metals that hold the electrons in our DFT code. If that leaves no O or no metal, the most changed one is added, which is that within 4 Å whose 1s level the defect moves most, up or down. In, Ga and Zn count as bonded to O within 2.65, 2.35 and 2.5 Å, and to H within 2.45, 2.2 and 2.25, and H to O within 1.3.", "film's_making": "The film is modelled by 8 cubic, periodic and stoichiometric cells of 174 atoms, with no surface and no hydrogen of their own. A learned potential cooled each from a melt, at 10 K/ps from 1,900 to 700 K, at no pressure. r²SCAN relaxed the cells to zero pressure, though a cube keeps a shear stress of about 1 GPa, and aged them: it put a vacancy (neutral, and +2) or a proton at each O, or a hydride beside each metal atom, relaxed, undid that and relaxed again, and kept any form that was over 0.04 eV lower with no O–O or metal–metal bond. A wider search can still find lower ones. A sputtered or ALD film isn't made so, and its structure may differ.", "known_errors": "An initial-state shift can have the wrong sign beside a defect: in our first 450 or so defects, r²SCAN's hole added 0.4 to 1.0 eV at a hydroxyl, and took 0.3 to 1.0 eV from a metal with trapped electrons, 0.2 ± 0.1 from a hydride's metal and 0.1 ± 0.2 from an O beside a vacancy. Beside a charged defect that was alone, with no free carriers, the shifts would be roughly 0.2 eV higher for each positive charge and lower for each negative one, which can be 100% of them, and that isn't added. The few drawn atoms leave the zero of the shifts with a hole unsure by about 0.04 eV, or 8% of a shift of 0.5 eV. In five defects' cells, a cutoff of 600 eV or four k-points moved r²SCAN's shifts by at most 0.01 eV, or 2% of their mean size. Between gases, such shifts were within about 5% of those of PySCF with all electrons, though each metal had only two or three gases. No larger cell was tried, and no second code has repeated a film.", "lab_check": "Against hydroxyls' measured O 1s shifts in eight crystalline hydroxides and oxyhydroxides, r²SCAN's were 14% (0.16 eV) off on average, mostly too small, which passes our bar of 25%. LAK's and HSE06's were 12% off. In amorphous InGaZnO₄, ZnGa₂O₄ and ZnAl₂O₄, seven separations of O 1s from a metal's line, less the same in that metal's own oxide, were 92% (0.23 eV) off in r²SCAN, which misses that bar, though the sources themselves scatter by 0.1 to 0.3 eV. The shifts of metal–metal bonds in GaSe and InSe had the right sign and were 33% too small, but are too few for a test. No shift at a vacancy or a hydride was checked.", "series": "XPS shifts: added H atoms in amorphous Ga–Zn oxide (Ga:Zn = 5:1)", "cell": {"name": "cell 4, site 165", "atoms_with_no_defect": "Ga60 Zn12 O102", "side_Å": 12.78, "film's_density_g/cm³": 5.2}, "charge": "−1", "hydrogen_is": "a hydroxyl", "atoms_within_4_Å_of_the_defect_or_described_below,_by_their_numbers_in_this_cell,_xyz_in_Å": "H 174: 0.00 0.00 0.00; O 95: -0.10 -0.36 0.90; O 165: 1.22 1.41 -0.30; Ga 40: 1.55 0.49 1.54; O 75: 0.16 -1.85 -1.30; O 89: -1.66 1.54 -0.35; Zn 67: -2.27 0.14 1.04; Ga 30: -0.74 -2.39 0.28; Ga 28: -0.14 2.62 -0.46; Ga 33: 1.95 -2.25 -0.92; O 103: -2.13 -1.85 1.41; O 160: 0.98 -2.91 0.81; O 153: 0.69 1.86 2.66; Ga 32: -0.95 -1.59 -2.76; Ga 5: -2.52 1.09 -1.92; O 79: -1.45 0.17 -3.11; Ga 43: 2.91 1.81 -1.00; O 159: 3.39 0.91 0.79; O 84: -2.40 -2.22 -1.64; O 127: -2.03 0.31 3.13; Ga 11: -1.72 -1.53 3.17; Ga 14: -1.03 1.77 3.38; O 134: 2.72 -1.36 -2.55; Ga 20: 2.76 -0.84 3.18", "about_this_form": ["Its H is bonded as at charge +1, and metals nearby trap the two further electrons. Except in Ga-rich films with no In, such forms nearly always lie over their site's form at +1 in HSE06, even with the Fermi level at the conduction edge.", "The film doesn't go back once this defect is undone, so its changes include a lasting rearrangement."], "atoms": [{"line": "O 1s of atom 95", "is": "a hydroxyl's O", "neighbours_(and_how_many_O_each_metal_has)": "Ga at 1.97 Å (4 O), Ga at 2.22 Å (5 O), Zn at 2.22 Å (5 O); H at 0.972 Å", "from_the_defect_Å": 0.97, "in_the_perfect_film": "Ga at 1.82 Å (4 O), Ga at 1.87 Å (4 O), Ga at 2.07 Å (5 O)", "moved_from_there_Å": 2.06, "initial-state_shift_in_r²SCAN_eV": -0.19, "of_which_the_change_from_the_perfect_film_eV": -0.14, "shift_with_the_hole_eV": {"r²SCAN": 0.16, "LAK": 0.24, "HSE06": 0.15}}, {"line": "Ga 2p of atom 20", "is": "a metal with a share of the trapped electrons", "neighbours": "O at 1.84, 1.90 and 1.91 Å; nearest metal Ga at 2.44 Å", "from_the_defect_Å": 4.29, "in_the_perfect_film": "O at 1.80, 1.84, 1.87 and 1.88 Å; nearest metal Ga at 2.91 Å", "moved_from_there_Å": 0.32, "s_electrons_gained_in_r²SCAN": 0.11, "initial-state_shift_in_r²SCAN_eV": -0.82, "of_which_the_change_from_the_perfect_film_eV": -0.55, "shift_with_the_hole_eV": {"r²SCAN": -1.24, "LAK": -1.29, "HSE06": -1.31}}, {"line": "Ga 2p of atom 40", "is": "a metal with a share of the trapped electrons", "neighbours": "O at 1.97, 1.97, 2.04 and 2.08 Å; nearest metal Ga at 2.44 Å", "from_the_defect_Å": 2.24, "in_the_perfect_film": "O at 1.82, 1.82, 1.84 and 1.89 Å; nearest metal Ga at 2.91 Å", "moved_from_there_Å": 0.44, "s_electrons_gained_in_r²SCAN": 0.06, "initial-state_shift_in_r²SCAN_eV": -0.12, "of_which_the_change_from_the_perfect_film_eV": -0.23, "shift_with_the_hole_eV": {"r²SCAN": -0.51, "LAK": -0.52, "HSE06": -0.55}}], "other_atoms_within_4_Å": {"columns": "the atom (and its neighbours), its distance from the defect in Å, its initial-state shift in r²SCAN, and the change in that from the perfect film, in eV", "rows": ["O 165 (Ga3) 1.89 -0.54 -0.95", "O 75 (Ga3) 2.26 -0.22 -0.10", "O 89 (Ga2Zn) 2.29 -0.08 -0.30", "Zn 67 (5 O, was 4 O) 2.50 -0.01 -0.16", "Ga 30 (5 O) 2.52 -0.23 -0.03", "Ga 28 (4 O) 2.66 -0.17 -0.19", "Ga 33 (5 O) 3.12 -0.07 -0.10", "O 103 (Ga2Zn) 3.15 -0.26 -0.44", "O 160 (Ga3) 3.18 -0.52 -0.15", "O 153 (Ga3) 3.32 0.36 -0.60", "Ga 32 (5 O, was 4 O) 3.32 -0.27 -0.28", "Ga 5 (4 O) 3.36 -0.17 -0.14", "O 79 (Ga2Zn) 3.43 -0.07 -0.07", "Ga 43 (5 O, was 4 O) 3.57 -0.62 -0.49", "O 159 (Ga3Zn, was Ga2Zn) 3.60 -0.61 -0.18", "O 84 (Ga3) 3.65 -0.56 -0.30", "O 127 (Ga2Zn) 3.74 -0.13 -0.12", "Ga 11 (4 O) 3.92 -0.18 -0.21", "Ga 14 (4 O) 3.95 0.20 -0.17", "O 134 (Ga3, was Ga2) 3.96 -0.70 0.80"]}, "initial-state_shifts_in_r²SCAN_of_the_cell's_101_O_other_than_a_hydroxyl's": {"mean_change_from_the_perfect_film_of_the_11_within_4_Å_eV": -0.22, "greatest_eV": {"here": 1.03, "at_the_same_sites_in_the_perfect_film": 0.96}, "number_over_+0.8_eV": {"here": 1, "at_the_same_sites_in_the_perfect_film": 2}}, "rough_addition_to_the_shifts_beside_the_defect_if_it_were_alone,_with_no_background_or_free_carriers,_as_a_point_charge_in_the_film's_calculated_static_permittivity_eV": -0.24, "mean_seconds_for_one_hole_on_16_vCPUs,_with_the_last_two_starting_from_r²SCAN's_orbitals": {"the start in PBEsol": 254, "r²SCAN": 319, "LAK": 316, "HSE06": 3244}, "run_times": ["r²SCAN ground state, with core levels and field gradients, in VASP, 2 runs (174 to 175 atoms): 527 to 747 s each on 16 vCPUs (AMD EPYC, Intel Xeon).", "single points with a core hole in r²SCAN, then LAK, then HSE06, in VASP, 3 runs (175 atoms): 3,180 to 5,378 s each on 16 vCPUs (AMD EPYC, Intel Xeon).", "LAK ground state, with core levels and field gradients, in VASP (175 atoms): 855 s on 16 vCPUs (AMD EPYC).", "HSE06 ground state, with core levels and field gradients, in VASP (175 atoms): 3,914 s on 16 vCPUs (Intel Xeon)."]}